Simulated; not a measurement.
{"formula": "SrAl2H8", "space_group": "C2/m", "property": "refractive index and optical absorption", "method": {"name": "r²SCAN by independent particles, moved to HSE06's gap, without excitons, local fields, phonons or spin–orbit coupling", "program": "dft", "known_error": "In our tests on 54 crystals with direct gaps over 1.2 eV, it missed the refractive index measured below the gap by 3% on average, while Abbe numbers were about a quarter too high, and absorption near the edge was often only half the measured."}, "notes": ["Coordinates of k are in the reciprocal axes of the conventional cell.", "The remaining notes are on the crystal's structure and ground state.", "The gap in r²SCAN is typically 20 to 30% too narrow, by our tests."], "structure": {"cell": {"a": 12.306, "b": 4.904, "c": 4.646, "beta": 110.81}, "sites": [["Sr", "2a", 0, 0, 0], ["Al", "4i", 0.3447, 0, 0.3992], ["H", "4i", 0.2062, 0, 0.322], ["H", "4i", 0.4123, 0, 0.7727], ["H", "8j", 0.1124, 0.2302, 0.7259]], "relaxed_in": "r²SCAN", "starting_structure": "a calculated one, made by putting other elements into a structure from the Materials Project or the Crystallography Open Database and relaxing it with the learned potential PET-OMat"}, "values": {"refractive_index_at_long_wavelengths": 1.79, "electronic_permittivity": 3.21, "refractive_index_at_589_nm": 1.83, "refractive_index_at_589_nm_by_polarisation": {"nearly perpendicular to the ab plane": 1.82, "at 8° from a": 1.84, "along b": 1.85}, "birefringence_at_long_wavelengths": 0.03, "birefringence_at_589_nm": 0.032, "abbe_number": 27, "onset_of_direct_absorption_at_1_per_μm_eV": 5.42, "onset_above_band_gap_eV": 0.79, "onset_of_direct_absorption_at_10_per_μm_eV": 5.95, "direct_absorption_at_589_nm_per_μm": 0, "efficiency_of_an_ideal_solar_cell_0.5_μm_thick_by_direct_absorption_percent": 0.0}, "ground_state": {"method": "r²SCAN", "program": "dft", "energy_above_hull_meV_per_atom": 41, "magnetic_order": "none"}, "notes_on_the_results": {"notes": ["Every transition is moved up by 0.66 eV, which makes the least direct gap 5.18 eV, as in HSE06. The band gap in HSE06 is 4.63 eV, and without phonons nothing is absorbed between the two.", "The transition across r²SCAN's least direct gap, at a point near k = (0, 0.15, 0), is weak: its Kane energy 2|p|²/m is 0.25 eV, as a mean over polarisations. The first transition at that point whose mean Kane energy is 1 eV or more lies 0.54 eV higher.", "Some polarisation reaches 1 per μm at 5.20 eV, and at 5.63 eV all of them do, a spread of 0.43 eV. The first polarisation lies at 55° from a and the last at 4° from a, 59° apart. In between, the strongest absorption falls back to 1.6 per μm, at 5.42 eV.", "Up to 12 eV, the mean ε₂, smoothed by 0.1 eV, has a peak of 7.9 at 7.8 eV.", "The onsets share the error of HSE06's gap. In our tests on crystals other than halides to which it gave 4 to 6 eV, HSE06 missed 14 measured band gaps by 0.4 eV on average, nearly always too narrow, and 28 edges of absorption by as much, either way."]}, "run_times": {"this_property": ["HSE06 single point with band energies (11 atoms, 48 k-points, bands at 4 k-points): 6 s on 16 vCPUs (Intel Xeon).", "r²SCAN single point with independent-particle optics (11 atoms, 120 k-points, 60-point k-mesh for the optics, 48 bands, k·p interpolation between the k-points): 33 s on 4 vCPUs (Intel Xeon).", "r²SCAN single point with independent-particle optics (11 atoms, 120 k-points, 1 k-point for the optics, 25 empty bands): 9 s on 4 vCPUs (Intel Xeon).", "Together these used 4.4 vCPU-minutes."]}}